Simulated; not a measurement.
{"formula": "Co2PdGa3", "space_group": "P4/mmm", "property": "plasma frequency and Fermi velocity", "method": {"name": "r²SCAN", "program": "The DFT code and BoltzTraP2 26.3.1", "known_error": "In our tests on 28 metals, its plasma frequencies missed the measured ones by 13% in the median and were mostly too high, most of all in the magnets Fe and FeSn, at 1.7 and 2.6 times the measured."}, "notes": ["BoltzTraP2 interpolated the bands from 1598 irreducible k-points. The sums over the Fermi surface are at 300 K, without spin–orbit coupling. The plasma frequency is Drude's, unscreened. All electrons are taken to have one mean free path λ, which isn't calculated. Correlations that make electrons heavier are left out.", "These are the figures of the magnetic order that is given, and can change much with that order.", "The remaining notes are on the crystal's structure and ground state.", "r²SCAN puts the magnetic metals Cr, Fe and Co too low in energy beside many of their compounds, so one that has been made can seem unstable, most of all where that element is among its competing phases.", "r²SCAN can give a metal moments that are too large, or that the real one lacks, and can choose the wrong order."], "structure": {"cell": {"a": 2.929, "c": 8.836}, "sites": [["Co", "2g", 0, 0, 0.3395], ["Pd", "1a", 0, 0, 0], ["Ga", "1d", 0.5, 0.5, 0.5], ["Ga", "2h", 0.5, 0.5, 0.1887]], "relaxed_in": "r²SCAN", "starting_structure": "a calculated one from the Alexandria database"}, "values": {"plasma_frequency_eV": 5.84, "rms_fermi_velocity_1e5_m_per_s": 6.84, "resistivity_times_mean_free_path_1e-16_ohm_m2": 10.4, "lowest_plasma_frequency_eV": 4.85, "highest_plasma_frequency_eV": 6.28, "resistivity_times_mean_free_path_along_best_axis_1e-16_ohm_m2": 8.8, "resistivity_times_mean_free_path_along_worst_axis_1e-16_ohm_m2": 16.5, "spin_polarisation_of_current_percent": 49}, "ground_state": {"method": "r²SCAN", "program": "dft", "energy_above_hull_meV_per_atom": 41, "magnetic_order": "ferromagnetic"}, "notes_on_the_results": {"notes": ["The plasma frequency is 6.28 eV in the ab plane and 4.85 along c, with a root mean square of 5.84.", "The resistivity times λ is 8.80 × 10⁻¹⁶ Ω m² in the ab plane and 16.5 along c, with a harmonic mean of 10.4.", "The mean plasma frequency is 5.05 eV for the majority spin and 2.94 eV for the minority spin, which add in squares. In these sums the two spins have 0.18 and 0.17 states per eV and atom, with root-mean-square velocities of 8.26 and 4.92 × 10⁵ m/s. With one relaxation time, the current's spin polarisation is 49%, in favour of the majority spin."]}, "run_times": {"this_property": ["r²SCAN single point with band energies (6 atoms, 1,152 k-points, bands at 105 k-points, spin-polarised): 29 s on 4 vCPUs (AMD EPYC).", "r²SCAN single point with band energies, 7 runs (6 atoms, 1,152 k-points, spin-polarised): from 11 s (bands at 320 k-points) to 28 s (bands at 243 k-points) on 16 vCPUs, summing to 2.2 min.", "BoltzTraP2, band interpolation and Boltzmann transport, 4 runs (6 atoms, 9 bands): from 14 s (612 irreducible k-points) to 32 s (1,598 irreducible k-points) on 4 vCPUs (AMD EPYC), summing to 79 s.", "Together these used 42 vCPU-minutes."]}}